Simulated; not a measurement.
{"formula": "BiOI", "space_group": "P4/nmm", "property": "relaxed structure and ground state", "method": {"name": "PBEsol", "program": "dft", "in_general": "The crystal is relaxed with density functional theory in a plane-wave PAW code, using PBEsol, a GGA functional, with spin. DFT starts from a learned potential's guess (PET-MAD or PET-OMat) where that lies near the starting structure, and from the starting structure too where the guess goes far. A few collinear magnetic orders are tried wherever a moment survives, and the relaxation keeps the starting symmetry unless such an order lowers it. All this is at 0 K, for perfectly ordered crystals, without zero-point energy, spin–orbit coupling, a Hubbard U or long-range dispersion forces.", "caveats": ["Spin–orbit coupling, which is left out, may narrow or close this gap. In our tests on 266 insulators with bismuth, pooled over methods from PBE and r²SCAN to hybrids and G₀W₀, it took 0.45 eV off the gap in the median, and up to 1.7."]}, "values": {"volume_Å3_per_atom": 24.54, "density_g_per_cm3": 7.94, "formation_energy_eV_per_atom": -1.015, "band_gap_eV": 1.54, "least_direct_gap_eV": 1.84, "magnetic_order": "none"}, "structure": {"origin_choice": 2, "cell": {"a": 3.976, "c": 9.315}, "sites": [["Bi", "2c", 0.25, 0.25, 0.1317], ["O", "2a", 0.75, 0.25, 0], ["I", "2c", 0.25, 0.25, 0.6725]], "relaxed_in": "PBEsol", "starting_structure": "a measured one from the Crystallography Open Database", "before_relaxation": {"space_group": "P4/nmm", "origin_choice": 2, "cell": {"a": 3.994, "c": 9.155}, "sites": [["Bi", "2c", 0.25, 0.25, 0.1336], ["O", "2a", 0.75, 0.25, 0], ["I", "2c", 0.25, 0.25, 0.6659]]}}, "measured": ["Measured at 295 K: a = 3.994 Å and c = 9.155 Å (Kandanapitiye et al., Inorganic Chemistry, 2014; COD 4341500). The relaxed volume is 0.8% larger. In the measured cell, the relaxed fractional coordinates put every atom within 0.06 Å of its measured place."], "notes_on_the_results": {"notes": ["Relaxed BiOI: space group P4/nmm, 6 atoms in the primitive cell, 24.54 Å³ per atom, 7.94 g/cm³", "Neighbours: Bi has 4 O at 2.34 Å and 4 I at 3.35 Å [BiO₄I₄ square antiprism]. O has 4 Bi at 2.34 Å. I has 4 Bi at 3.35 Å. The shortest Bi–Bi distance is 3.73 Å.", "The strongest bonds, judged by their lengths, form layers, and the shortest contact between those is I–I at 4.27 Å.", "Formation energy: −1.015 eV per atom, from rhombohedral Bi (space group R-3m), O₂ molecules and solid I₂ (space group Cmce).", "Magnetism: no moments survive from a start with parallel spins.", "Band gap (PBEsol): 1.54 eV, indirect, from a point near k = (0.42, 0, 0.5) to a point near k = (0, 0, 0.33). The least direct gap is 1.84 eV, at Z. Spin–orbit coupling, which is left out, may narrow or close this gap. In our tests on 266 insulators with bismuth, pooled over methods from PBE and r²SCAN to hybrids and G₀W₀, it took 0.45 eV off the gap in the median, and up to 1.7. Here k is in the reciprocal axes of the conventional cell."]}, "run_times": {"this_calculation": ["PBEsol single point (6 atoms, 64 k-points, spin-polarised): 5 s on 4 vCPUs (AMD EPYC).", "PBEsol relaxation, 2 runs (6 atoms): 9 s (64 k-points, 7 steps) and 11 s (256 k-points, 4 steps) on 4 vCPUs (AMD EPYC).", "PBEsol single point with band energies, 3 runs (6 atoms, 64 k-points): from 4 s (bands at 31 k-points) to 5 s (bands at 63 k-points) on 4 vCPUs (AMD EPYC), summing to 13 s.", "Together these used 2.5 vCPU-minutes."]}}